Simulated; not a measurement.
{"material": "amorphous Ta₀.₇Si₀.₃O₂.₃₅ on monolayer MoS₂", "family": "amorphous insulators on monolayer channels", "design": {"channel": "MoS2", "host": "Ta", "guest": "Si", "share": 0.3, "nitrogen": 0}, "what": "one periodic stack of amorphous Ta₀.₇Si₀.₃O₂.₃₅ and monolayer MoS₂, with two interfaces", "formula": "Mo12Ta24H8O84S24Si10", "method": "A stack is periodic, with one perfect trigonal prismatic sheet of 12 formula units between the two faces of a film of the insulator. The film was melted and quenched alone by the learned potential PET-MAD, with every mass set to 25 u, and four hydrogens on each face, which extra anions balance (two H₂O in an oxide). Restraints kept it within 21 Å, the anions apart, and each hydrogen on an anion near its face. That potential, with D3's dispersion, laid the sheet on the film and set the stack's height. Then r²SCAN+rVV10 relaxed its atoms for up to about eight steps at Γ, and r²SCAN at one other k-point lined up the sheet and the film's middle by the potentials at their atoms. The insulator's edges are medians over 6 cells of the glass alone, which PET-MAD quenched and r²SCAN relaxed. They are from PBE0 with 1/ε∞ of exact exchange, in one snapshot of PET-MAD's zero-point and 300 K vibrations. The sheet is cut from the 2H crystal, as r²SCAN+rVV10 relaxes that. Its edges are the free sheet's in HSE06, each moved as spin–orbit coupling moves r²SCAN's. The code is our DFT code, but for the crystal, the spin–orbit shifts and the glass's ε∞, which are VASP's.", "check_against_measurements": {"summary": "This method failed its check, against 20 barriers for holes by photoemission on MoS₂ and WS₂ of one or more layers. A change of insulator was 1.31 eV off (root mean square), where 0.5 was allowed and predicting no change gives 1.28. The values were 1.0 eV off, and the worst, one each of TiO₂ and ZnO, 2.5 eV. Three changes of channel on silica were 0.95 eV off, against 0.57. Six conduction edges by internal photoemission were from 0.4 eV too low to 1.4 eV too high. These figures are from before hydrogen was tethered to the anions in the melt. The channel's gap, which the barrier for electrons subtracts, is unchecked, as are the density, the permittivity and the bonds.", "properties": {}}, "caveats": ["The barriers rest on the dipoles of the film's faces, which the potential and the assumed amount of hydrogen set, and the standard errors leave that out. The potential feels no long-range field, and nothing keeps a film unpolarised. So a stack's barriers are for the film's middle, between faces whose own can differ by 2 eV. An insulator that is grown on a sheet may meet it quite differently, and its screening of the sheet's gap isn't included.", "A stack has a gap if r²SCAN gives it over 0.3 eV at its one k-point. The others are averaged in, and the mean is unsound if they are the majority.", "By our own rule, a cell is partly crystallised if its cations' strongest Bragg peak is over half a perfect crystal's. Glassy ones have 0.15 to 0.4 of it, and some lie between.", "The hybrid's gaps of these glasses can miss those of real films by about 2 eV either way. Silica's is 9.9 eV against a measured 8.9 (Afanas'ev and Stesmans, 2000).", "The quick quench leaves defects in some films, such as molecules of water, or silicon with under four anions."], "this_stack": {"electron_barrier_ev": 1.748, "hole_barrier_ev": 2.345, "r2scan_gap_at_one_k_point_ev": 2.122}, "mean_of_all_stacks": {"electron_barrier_ev": 1.301, "hole_barrier_ev": 2.797, "percent_with_a_gap": 100.0}, "partly_crystallised": false, "strongest_bragg_peak_of_the_cations": 0.185, "closest_pair_across_without_hydrogen": {"atoms": "S–O", "angstrom": 3.05}, "hydrogens_on_no_anion": 0, "oxygens_with_two_or_more_hydrogens": 2, "silicons_with_under_four_anions": 0, "quench_ps": 13.8, "structure_from_learned_potential": {"lattice_angstrom": [[11.0, 0.0, 0.0], [-5.5, 9.526, 0.0], [0.0, 0.0, 26.858]], "sites_fractional": [["Mo", 0.1513, 0.6599, 0.0544], ["S", 0.8188, 0.327, 0.9958], ["S", 0.8168, 0.3275, 0.1111], ["Mo", 0.3173, 0.9923, 0.0543], ["S", 0.9859, 0.6602, 0.9962], ["S", 0.9844, 0.659, 0.1122], ["Mo", 0.1499, 0.1573, 0.0549], ["S", 0.8182, 0.8254, 0.9963], ["S", 0.8183, 0.8264, 0.1121], ["Mo", 0.3178, 0.4936, 0.0551], ["S", 0.9854, 0.1589, 0.9963], ["S", 0.9844, 0.1585, 0.112], ["Mo", 0.4846, 0.8265, 0.054], ["S", 0.1521, 0.4934, 0.9967], ["S", 0.1502, 0.4929, 0.1126], ["Mo", 0.4845, 0.3263, 0.0547], ["S", 0.151, 0.9923, 0.9966], ["S", 0.1511, 0.9917, 0.1125], ["Mo", 0.6516, 0.6601, 0.0544], ["S", 0.3148, 0.3251, 0.9982], ["S", 0.3175, 0.326, 0.1128], ["Mo", 0.8183, 0.9923, 0.054], ["S", 0.4842, 0.6589, 0.9966], ["S", 0.4855, 0.6614, 0.1123], ["Mo", 0.6514, 0.1599, 0.0535], ["S", 0.3177, 0.8263, 0.9965], ["S", 0.3186, 0.8268, 0.112], ["Mo", 0.8189, 0.4939, 0.0538], ["S", 0.4835, 0.1598, 0.9962], ["S", 0.4852, 0.1595, 0.1119], ["Mo", 0.9849, 0.8255, 0.0543], ["S", 0.6517, 0.4938, 0.9968], ["S", 0.6524, 0.4937, 0.1121], ["Mo", 0.9846, 0.3257, 0.0542], ["S", 0.6512, 0.9924, 0.9958], ["S", 0.6517, 0.9941, 0.1117], ["O", 0.9089, 0.7896, 0.7364], ["O", 0.0146, 0.2514, 0.6127], ["O", 0.4435, 0.844, 0.6924], ["O", 0.8876, 0.2045, 0.4663], ["O", 0.7371, 0.3111, 0.2895], ["Ta", 0.6079, 0.8831, 0.7273], ["Ta", 0.8213, 0.3414, 0.4566], ["Si", 0.431, 0.4256, 0.3796], ["O", 0.7748, 0.4461, 0.4098], ["O", 0.5919, 0.8174, 0.8545], ["O", 0.9544, 0.5093, 0.2428], ["Ta", 0.0604, 0.5797, 0.6715], ["O", 0.9229, 0.9714, 0.2909], ["O", 0.1879, 0.5301, 0.5772], ["O", 0.5562, 0.235, 0.7708], ["Ta", 0.3348, 0.3272, 0.829], ["O", 0.711, 0.1889, 0.4088], ["O", 0.6661, 0.7797, 0.6798], ["Si", 0.4693, 0.6811, 0.8235], ["O", 0.7857, 0.7447, 0.4106], ["O", 0.2802, 0.9307, 0.7952], ["O", 0.5049, 0.7135, 0.7651], ["O", 0.2925, 0.2729, 0.7634], ["Ta", 0.3916, 0.4634, 0.5023], ["O", 0.0372, 0.6625, 0.5474], ["O", 0.236, 0.2674, 0.6635], ["O", 0.7274, 0.0608, 0.6864], ["O", 0.0208, 0.7101, 0.825], ["O", 0.9195, 0.3896, 0.5283], ["O", 0.5494, 0.9824, 0.7782], ["O", 0.7612, 0.473, 0.5739], ["O", 0.1521, 0.9887, 0.3308], ["O", 0.7245, 0.2134, 0.5979], ["O", 0.0356, 0.467, 0.8127], ["Ta", 0.1271, 0.5644, 0.5174], ["Ta", 0.6953, 0.0119, 0.8318], ["O", 0.4305, 0.3089, 0.4954], ["O", 0.6618, 0.2871, 0.4965], ["O", 0.169, 0.4958, 0.6764], ["Ta", 0.8521, 0.081, 0.6359], ["Ta", 0.7862, 0.5999, 0.376], ["Si", 0.1576, 0.3672, 0.3335], ["O", 0.5031, 0.2348, 0.5775], ["Ta", 0.7977, 0.7032, 0.6812], ["O", 0.4534, 0.8027, 0.5976], ["O", 0.9645, 0.8727, 0.5388], ["O", 0.0193, 0.5115, 0.45], ["O", 0.8065, 0.4822, 0.7889], ["O", 0.848, 0.6095, 0.3083], ["O", 0.9665, 0.0326, 0.6736], ["O", 0.9544, 0.4594, 0.6201], ["O", 0.801, 0.6498, 0.4974], ["O", 0.1165, 0.3701, 0.2754], ["O", 0.7944, 0.2119, 0.7948], ["O", 0.604, 0.2612, 0.672], ["O", 0.0489, 0.9818, 0.4368], ["O", 0.5513, 0.927, 0.4462], ["O", 0.0304, 0.2124, 0.7543], ["O", 0.354, 0.256, 0.386], ["Si", 0.8336, 0.378, 0.5798], ["Ta", 0.8792, 0.6767, 0.5629], ["O", 0.5707, 0.0733, 0.8647], ["O", 0.456, 0.5261, 0.83], ["O", 0.081, 0.198, 0.3506], ["O", 0.8928, 0.2429, 0.1998], ["O", 0.0464, 0.98, 0.8107], ["Ta", 0.5665, 0.7166, 0.6012], ["O", 0.4235, 0.0571, 0.5017], ["O", 0.7358, 0.6926, 0.6064], ["Ta", 0.374, 0.901, 0.4583], ["O", 0.8539, 0.1692, 0.304], ["O", 0.2864, 0.7427, 0.4067], ["Ta", 0.0898, 0.8584, 0.775], ["Ta", 0.2024, 0.0662, 0.3894], ["O", 0.4431, 0.0175, 0.6273], ["Ta", 0.1393, 0.1493, 0.7148], ["Si", 0.5005, 0.2228, 0.5176], ["O", 0.2365, 0.4849, 0.4869], ["O", 0.5233, 0.6292, 0.5363], ["O", 0.2892, 0.3625, 0.5619], ["O", 0.3053, 0.9849, 0.4133], ["Ta", 0.8876, 0.8458, 0.473], ["Ta", 0.1108, 0.6222, 0.3838], ["O", 0.1126, 0.6676, 0.3147], ["O", 0.1648, 0.3061, 0.847], ["O", 0.7609, 0.9503, 0.7765], ["O", 0.4247, 0.5583, 0.6313], ["Ta", 0.7495, 0.0468, 0.4326], ["O", 0.0861, 0.4402, 0.3652], ["Ta", 0.7104, 0.3705, 0.7294], ["O", 0.4569, 0.3823, 0.9], ["O", 0.8816, 0.1169, 0.8606], ["Si", 0.9747, 0.5679, 0.793], ["O", 0.273, 0.7546, 0.503], ["Ta", 0.4584, 0.0835, 0.8134], ["O", 0.5884, 0.4955, 0.357], ["Ta", 0.9291, 0.3253, 0.2571], ["O", 0.7783, 0.9271, 0.4808], ["O", 0.7409, 0.9341, 0.5947], ["O", 0.9909, 0.6941, 0.3956], ["O", 0.4448, 0.4991, 0.4331], ["O", 0.3698, 0.1762, 0.8459], ["O", 0.3254, 0.672, 0.8425], ["O", 0.2114, 0.7544, 0.6444], ["Si", 0.9898, 0.6467, 0.2758], ["Ta", 0.9774, 0.2679, 0.8117], ["Si", 0.9212, 0.0829, 0.3281], ["O", 0.1722, 0.9998, 0.7196], ["O", 0.025, 0.7804, 0.2413], ["O", 0.9374, 0.6861, 0.6448], ["Si", 0.3802, 0.853, 0.6394], ["O", 0.8864, 0.4133, 0.7084], ["Ta", 0.2164, 0.401, 0.6195], ["O", 0.6871, 0.5221, 0.7052], ["O", 0.8221, 0.0063, 0.3768], ["O", 0.063, 0.6584, 0.7412], ["Si", 0.565, 0.1778, 0.6204], ["O", 0.3244, 0.446, 0.3426], ["H", 0.7072, 0.2595, 0.3206], ["H", 0.0018, 0.9544, 0.2936], ["H", 0.7347, 0.398, 0.2927], ["H", 0.0881, 0.8013, 0.2138], ["H", 0.4885, 0.4696, 0.9175], ["H", 0.9518, 0.9645, 0.8128], ["H", 0.2353, 0.596, 0.832], ["H", 0.4509, 0.3126, 0.9234]]}, "structure_after_r2scan": {"lattice_angstrom": [[11.0, 0.0, 0.0], [-5.5, 9.526, 0.0], [0.0, 0.0, 26.858]], "sites_fractional": [["Mo", 0.169, 0.6938, 0.0305], ["S", 0.8361, 0.3607, 0.9722], ["S", 0.8354, 0.3597, 0.0889], ["Mo", 0.3348, 0.0266, 0.0303], ["S", 0.0023, 0.6934, 0.9725], ["S", 0.0028, 0.6937, 0.0889], ["Mo", 0.1684, 0.1933, 0.0305], ["S", 0.8352, 0.8603, 0.9726], ["S", 0.8363, 0.8615, 0.0892], ["Mo", 0.3348, 0.5268, 0.0308], ["S", 0.0023, 0.1935, 0.9727], ["S", 0.0025, 0.1936, 0.0888], ["Mo", 0.5024, 0.8611, 0.0303], ["S", 0.1688, 0.5269, 0.9723], ["S", 0.1683, 0.5271, 0.0889], ["Mo", 0.5014, 0.361, 0.0309], ["S", 0.1675, 0.026, 0.9723], ["S", 0.1688, 0.0268, 0.0887], ["Mo", 0.669, 0.695, 0.0314], ["S", 0.3338, 0.36, 0.972], ["S", 0.3346, 0.3601, 0.0889], ["Mo", 0.8357, 0.0273, 0.0306], ["S", 0.502, 0.6932, 0.9734], ["S", 0.5013, 0.6945, 0.089], ["Mo", 0.6696, 0.1938, 0.0302], ["S", 0.3355, 0.8602, 0.9721], ["S", 0.3357, 0.8608, 0.0885], ["Mo", 0.8364, 0.527, 0.0309], ["S", 0.5022, 0.1946, 0.973], ["S", 0.5021, 0.1936, 0.0884], ["Mo", 0.0019, 0.86, 0.0307], ["S", 0.6704, 0.5297, 0.9738], ["S", 0.669, 0.5271, 0.0892], ["Mo", 0.0021, 0.3601, 0.0307], ["S", 0.6698, 0.0268, 0.9717], ["S", 0.6691, 0.0276, 0.0886], ["O", 0.8989, 0.7797, 0.7376], ["O", 0.0138, 0.2421, 0.6187], ["O", 0.4311, 0.8247, 0.7051], ["O", 0.8762, 0.1799, 0.4756], ["O", 0.7385, 0.2928, 0.2891], ["Ta", 0.601, 0.8674, 0.737], ["Ta", 0.8205, 0.3256, 0.4645], ["Si", 0.4237, 0.4074, 0.3878], ["O", 0.7625, 0.4333, 0.4233], ["O", 0.5708, 0.8124, 0.8666], ["O", 0.964, 0.4995, 0.2484], ["Ta", 0.0548, 0.5729, 0.679], ["O", 0.9183, 0.9495, 0.296], ["O", 0.187, 0.5233, 0.5846], ["O", 0.5334, 0.2306, 0.781], ["Ta", 0.3113, 0.3157, 0.8434], ["O", 0.7288, 0.1893, 0.4107], ["O", 0.6509, 0.7583, 0.6887], ["Si", 0.446, 0.6754, 0.8349], ["O", 0.7798, 0.7251, 0.4156], ["O", 0.2689, 0.922, 0.7953], ["O", 0.5033, 0.7031, 0.7782], ["O", 0.2818, 0.2754, 0.7775], ["Ta", 0.3894, 0.4494, 0.5116], ["O", 0.0288, 0.647, 0.5512], ["O", 0.2268, 0.2688, 0.6775], ["O", 0.711, 0.0399, 0.6945], ["O", 0.0116, 0.7274, 0.8302], ["O", 0.922, 0.3735, 0.5362], ["O", 0.5386, 0.9757, 0.7872], ["O", 0.7594, 0.456, 0.5794], ["O", 0.1475, 0.9673, 0.338], ["O", 0.7313, 0.1995, 0.6084], ["O", 0.0271, 0.4792, 0.824], ["Ta", 0.1263, 0.55, 0.5243], ["Ta", 0.6663, 0.0003, 0.8426], ["O", 0.4393, 0.3018, 0.5074], ["O", 0.6602, 0.2607, 0.5055], ["O", 0.1699, 0.4952, 0.6827], ["Ta", 0.8417, 0.0785, 0.6433], ["Ta", 0.7774, 0.5769, 0.3828], ["Si", 0.1524, 0.3498, 0.3387], ["O", 0.5115, 0.2227, 0.5888], ["Ta", 0.7791, 0.6722, 0.687], ["O", 0.4515, 0.7929, 0.6096], ["O", 0.9548, 0.8564, 0.5442], ["O", 0.0155, 0.4924, 0.4563], ["O", 0.802, 0.4916, 0.7968], ["O", 0.8432, 0.5771, 0.3157], ["O", 0.9596, 0.0436, 0.6858], ["O", 0.9527, 0.4478, 0.628], ["O", 0.7854, 0.6328, 0.5054], ["O", 0.1188, 0.3543, 0.28], ["O", 0.784, 0.2378, 0.7918], ["O", 0.6183, 0.2468, 0.6848], ["O", 0.0296, 0.966, 0.4415], ["O", 0.5447, 0.9311, 0.4489], ["O", 0.0229, 0.2298, 0.7625], ["O", 0.344, 0.2375, 0.3943], ["Si", 0.8355, 0.3654, 0.5869], ["Ta", 0.8736, 0.6625, 0.5691], ["O", 0.5523, 0.0759, 0.8716], ["O", 0.4157, 0.5188, 0.8492], ["O", 0.0758, 0.1787, 0.3553], ["O", 0.9061, 0.2434, 0.1982], ["O", 0.0306, 0.9972, 0.798], ["Ta", 0.5588, 0.7016, 0.6108], ["O", 0.4166, 0.0429, 0.5128], ["O", 0.7253, 0.6735, 0.6135], ["Ta", 0.3653, 0.8913, 0.4669], ["O", 0.8555, 0.1515, 0.3036], ["O", 0.2803, 0.7312, 0.4145], ["Ta", 0.0815, 0.8587, 0.7735], ["Ta", 0.1865, 0.0506, 0.3957], ["O", 0.447, 0.0083, 0.6402], ["Ta", 0.1255, 0.1461, 0.7278], ["Si", 0.5031, 0.2089, 0.5287], ["O", 0.2308, 0.4665, 0.4947], ["O", 0.5154, 0.6182, 0.5446], ["O", 0.285, 0.3507, 0.5708], ["O", 0.2822, 0.9678, 0.4259], ["Ta", 0.872, 0.827, 0.4789], ["Ta", 0.1083, 0.6051, 0.3903], ["O", 0.1159, 0.6561, 0.3217], ["O", 0.1363, 0.2947, 0.8561], ["O", 0.7498, 0.9496, 0.7883], ["O", 0.4208, 0.5427, 0.6393], ["Ta", 0.7438, 0.033, 0.4365], ["O", 0.0778, 0.4206, 0.3702], ["Ta", 0.7174, 0.3456, 0.7455], ["O", 0.521, 0.381, 0.878], ["O", 0.8521, 0.1328, 0.8663], ["Si", 0.9698, 0.5812, 0.8016], ["O", 0.2728, 0.7411, 0.5109], ["Ta", 0.4322, 0.0771, 0.8211], ["O", 0.5797, 0.4747, 0.364], ["Ta", 0.9338, 0.312, 0.2575], ["O", 0.7575, 0.9022, 0.4848], ["O", 0.7449, 0.9254, 0.6043], ["O", 0.9836, 0.6703, 0.4015], ["O", 0.4388, 0.4805, 0.4415], ["O", 0.3271, 0.1472, 0.8566], ["O", 0.3075, 0.6873, 0.845], ["O", 0.2074, 0.7522, 0.6529], ["Si", 0.9895, 0.6293, 0.2836], ["Ta", 0.9618, 0.2783, 0.8186], ["Si", 0.9158, 0.0645, 0.3314], ["O", 0.1729, 0.0041, 0.7219], ["O", 0.0187, 0.7663, 0.2521], ["O", 0.9275, 0.6665, 0.6503], ["Si", 0.3767, 0.8425, 0.6512], ["O", 0.8973, 0.419, 0.7183], ["Ta", 0.209, 0.3895, 0.6283], ["O", 0.6846, 0.4977, 0.7139], ["O", 0.8146, 0.9922, 0.38], ["O", 0.0594, 0.6635, 0.7486], ["Si", 0.5713, 0.1664, 0.6327], ["O", 0.3181, 0.4292, 0.3506], ["H", 0.7105, 0.2378, 0.3196], ["H", 0.9925, 0.9265, 0.3], ["H", 0.7408, 0.3816, 0.2949], ["H", 0.1137, 0.8333, 0.2433], ["H", 0.5696, 0.4735, 0.8931], ["H", 0.9318, 0.9708, 0.8016], ["H", 0.2152, 0.6048, 0.8415], ["H", 0.5277, 0.3154, 0.9008]]}, "definitions": "The barrier for holes is the channel's valence edge less the insulator's, and that for electrons is the insulator's conduction edge less the channel's. By our own rule, the glass's valence edge passes over one filled level for every 20 anions, which in oxides usually puts it 0.2 to 0.7 eV under the highest, and with nitrogen can put it further. Its conduction edge passes over up to as many empty levels that are spread over fewer than ten atoms.", "run_times": ["r²SCAN and HSE06 on the channel in our DFT code, 2 runs (3 to 12 atoms): 8 to 30 s each on 16 vCPUs (AMD EPYC, Intel Xeon).", "melt, quench and vibrations of the glass with PET-MAD, 6 runs (104 atoms): 1,249 to 1,874 s each on 4 vCPUs (AMD EPYC, Intel Xeon).", "r²SCAN relaxation of the glass in our DFT code, 6 runs (104 atoms): 142 to 403 s each on 16 vCPUs (AMD EPYC, Intel Xeon).", "levels of the glass in our DFT code, once with HSE06 and twice with dielectric-dependent PBE0, 6 runs (104 atoms): 232 to 567 s each on 16 vCPUs (AMD EPYC, Intel Xeon).", "melt and quench of the film with PET-MAD, 16 runs (126 atoms): 1,244 to 2,056 s each on 4 vCPUs (AMD EPYC, Intel Xeon).", "relaxation of the sheet on the film with PET-MAD and D3, 16 runs (162 atoms): 260 to 736 s each on 4 vCPUs (AMD EPYC, Intel Xeon).", "r²SCAN+rVV10 relaxation of the stack in our DFT code, 16 runs (162 atoms): 72 to 241 s each on 16 vCPUs (AMD EPYC, Intel Xeon)."]}